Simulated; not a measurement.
{"formula": "LaRhSi", "space_group": "P4/nmm", "property": "optical response and colour of a metal", "method": {"name": "r²SCAN", "program": "dft", "known_error": "In our tests on 21 metals, its reflectance near 633 nm missed the measured one by 4 percentage points in the median, but by 19 to 28 in copper, TiN and AuAl₂, and in an earlier test by 38 in VN."}, "notes": ["The spectrum is that of independent particles, without local fields or spin–orbit coupling. The free electrons' damping isn't calculated, but taken as 0.1 eV. The transitions between bands are smeared by 0.1 eV, and their lifetimes, which would smooth peaks and dips, are left out.", "A reflectance is a flat surface's at normal incidence, and the colour is that of its mirror reflection in daylight. They and ε are means over polarisations. The film is free-standing and has that mean ε, and the sunlight is AM1.5G. The sphere is far smaller than the wavelength, and a value for a range is a mean over photon energy. The dip is the lowest clear local minimum from 390 to 750 nm, and its place is only rough."], "caution": "Some of these results are doubtful; see the notes after them.", "values": {"unscreened_plasma_energy_of_free_electrons_eV": null, "polarisation_of_plasmon_and_onset": "none, as they are those of the mean ε", "lowest_plasmon_eV": null, "interband_onset_eV": null, "reflectance_percent": {"450 nm": 46, "550 nm": 44, "633 nm": 46, "650 nm": 47}, "permittivity_at_633_nm": {"ε1": 3.6, "ε2": 13}, "dip_in_reflectance": {"wavelength_nm": 560, "reflectance_percent": 44}, "interband_ε2": {"0.5 eV": 23, "0.75 eV": 46, "1 eV": 41, "1.25 eV": 28, "1.5 eV": 26, "2 eV": 13, "3 eV": 17, "5 eV": 8.2}, "colour_CIELAB": {"L*": 73, "a*": 0, "b*": -2, "C*": 2}, "sunlight_absorbed_by_an_opaque_piece_percent": 47, "daylight_through_a_10_nm_film_percent": 29, "width_of_hyperbolic_range_eV": 0.0, "absorption_of_a_small_sphere_in_water_um2_per_um3": {"400 to 700 nm": 14, "700 to 1350 nm": 4.8}, "mean_interband_ε2_from_800_to_2500_nm": 35}, "structure": {"origin_choice": 2, "cell": {"a": 4.076, "c": 7.968}, "sites": [["La", "2c", 0.25, 0.25, 0.3103], ["Rh", "2a", 0.75, 0.25, 0], ["Si", "2c", 0.25, 0.25, 0.8354]], "relaxed_in": "r²SCAN", "starting_structure": "a calculated one from the Alexandria database"}, "ground_state": {"method": "r²SCAN", "program": "dft", "energy_above_hull_meV_per_atom": 51, "magnetic_order": "none"}, "notes_on_the_results": {"notes": ["In this method it is a semimetal, whose few free carriers depend on how the Fermi level is smeared. Their plasma energy comes out about 1.0 eV (1.1 across c and 0.9 along c), which is too rough to count as a value, and the plasmon gets none either.", "Up to 8 eV, the mean ε₂ of the transitions between bands has local peaks of 46 at 0.8 eV and 20 at 2.5 eV. It is already over 1 at 0.3 eV, the lowest energy that is looked at, so no onset is given.", "At 633 nm, by axis, ε is 7.7 + 13i across c and −4.7 + 14i along c. Depending on the polarisation, it reflects 42% across c and 55% along c, a contrast of 14 points by the unrounded values.", "The absorption of a small sphere of it in water has no strong, clear peak between 0.5 and 5 eV, but rises to 58 μm² per μm³ by 5 eV. The sphere's plasmon needs ε₁ near −3.5 and a small ε₂.", "From 3.38 eV to 4.67 eV, ε₁ is negative for one polarisation and positive for another, and that is the widest of several such stretches. But to count as hyperbolic it has to be larger in size than ε₂ in both, and no such range is 0.05 eV wide. Within that stretch it comes nearest at 3.52 eV, where ε is −3.6 + 9.1i across c and 2.1 + 5.4i along c.", "Local fields would change ε most for light polarised perpendicular to its layers. r²SCAN misplaces the f levels of La, so the transitions from or to them are unreliable.", "The remaining notes are on the crystal's structure and ground state.", "The crystal lies 51 meV per atom above another structure of this formula, one from the Materials Project in space group P2_13.", "The ground state's bands, in r²SCAN, touch or overlap only slightly, and that functional can close a real gap."]}, "run_times": {"this_property": ["r²SCAN single point with independent-particle optics (6 atoms, 432 k-points, 105 bands, k·p interpolation between the k-points): 2.0 min on 4 vCPUs (Intel Xeon)."]}}